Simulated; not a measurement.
{"material": "amorphous Si₈₇Ba₁₃ oxynitride with 55% N", "nominal_atomic_percent": {"Ba": 5.27, "N": 32.7, "O": 26.76, "Si": 35.27}, "how_its_cells_were_made": "The learned potential PET-MAD-S 1.6 cooled 6 melts of about 100 atoms (starting temperature 3700 to 4000 K) at 82 to 87 K/ps, with its pressure corrected to DFT's, to 45% of their starting temperature, and then to 300 K in a few ps. VASP, in r²SCAN+rVV10 without spin, then relaxed each glass's atoms and volume at 0 K. Springs kept the hot anions from pairing. So fast a quench leaves more disorder than a real glass has, and the composition may really crystallise or unmix.", "cell": "Number 2 of 6. One cell's values scatter about the glass's.", "atoms_in_the_cell": {"Ba": 6, "N": 34, "O": 27, "Si": 36}, "structure": {"method": "A learned potential's quench, last relaxed in r²SCAN+rVV10 by our DFT code.", "cubic_cell_side_angstrom": 11.286, "positions_angstrom": {"Ba": [[8.28, 9.14, 9.88], [7.57, 0.21, 2.27], [5.45, 4.3, 3.41], [1.49, 1.75, 4.07], [3.28, 9.54, 5.71], [11.05, 5.93, 10.37]], "N": [[5.58, 0.09, 5.88], [3.12, 8.91, 9.68], [8.85, 5.16, 7.11], [1.26, 4.32, 0.92], [1.97, 0.16, 10.18], [10.49, 10.06, 4.45], [6.77, 3.37, 6.21], [9.44, 4.01, 5.03], [8.99, 7.9, 5.7], [8.87, 8.1, 3.02], [6.3, 9.94, 7.77], [9.79, 9.87, 7.65], [6.01, 4.5, 8.89], [1.98, 10.35, 3.65], [4.19, 4.01, 7.33], [3.88, 9.56, 1.47], [3.46, 5.87, 9.64], [10.54, 10.46, 10.61], [8.13, 10.45, 4.99], [10.81, 0.74, 6.26], [1.44, 10.26, 7.68], [8.33, 5.91, 9.9], [0.47, 1.72, 0.15], [7.22, 7.17, 7.57], [9.81, 3.92, 0.29], [9.46, 1.41, 3.82], [3.59, 7.29, 0.68], [6.19, 8.46, 5.68], [0.5, 8.0, 3.22], [5.89, 7.39, 2.53], [11.05, 3.35, 2.71], [1.7, 2.45, 6.94], [3.9, 2.13, 5.29], [4.54, 7.18, 7.8]], "O": [[7.21, 5.81, 5.08], [7.12, 4.07, 0.23], [4.37, 11.23, 3.56], [0.31, 5.4, 6.44], [0.14, 8.07, 6.38], [7.49, 8.88, 0.91], [1.8, 7.01, 8.02], [2.15, 7.02, 5.38], [3.32, 7.64, 3.33], [5.83, 6.25, 10.82], [11.12, 10.3, 1.95], [6.12, 1.78, 3.59], [8.32, 3.66, 2.58], [3.1, 3.22, 2.63], [2.61, 0.62, 1.59], [4.13, 4.72, 0.83], [10.54, 3.27, 7.54], [5.72, 1.69, 8.13], [9.81, 7.27, 8.29], [11.14, 0.96, 8.66], [10.38, 8.07, 0.77], [1.4, 8.93, 0.36], [3.09, 2.56, 11.25], [8.12, 6.11, 1.47], [10.65, 5.93, 2.17], [1.62, 5.52, 3.42], [3.89, 11.1, 8.19]], "Si": [[5.89, 8.2, 7.43], [9.97, 8.36, 7.04], [5.05, 1.13, 4.57], [6.74, 10.11, 5.94], [9.7, 0.24, 4.97], [11.15, 10.77, 7.48], [2.89, 3.71, 1.14], [4.41, 7.95, 2.09], [1.08, 6.81, 6.58], [2.54, 10.44, 8.91], [7.91, 4.47, 5.84], [3.22, 2.86, 6.58], [0.47, 9.74, 3.36], [9.54, 3.06, 3.58], [0.55, 4.84, 2.41], [0.17, 1.98, 7.29], [3.18, 7.4, 8.84], [8.45, 4.5, 1.12], [11.14, 3.14, 0.88], [10.25, 4.48, 6.49], [9.1, 9.05, 4.44], [2.18, 1.26, 0.16], [4.26, 6.01, 11.15], [7.45, 7.62, 1.91], [10.34, 7.5, 2.35], [6.9, 5.13, 10.26], [4.57, 5.34, 8.38], [8.46, 6.26, 8.31], [11.18, 9.52, 0.53], [2.99, 8.79, 0.15], [5.36, 0.17, 7.61], [0.21, 0.47, 10.24], [3.2, 10.71, 2.54], [7.44, 7.25, 5.83], [5.86, 3.28, 7.58], [1.86, 7.09, 3.75]]}}, "density": {"method": "The volume that VASP's r²SCAN+rVV10 gave after the learned potential's quench.", "known_error": "It was 4% from the measured density (root mean square) in 45 oxide glasses and dense films.", "g_per_cm3": 3.17}, "thermal_conductivity": {"method": "Calculated by the harmonic theory of Allen and Feldman, in r²SCAN+rVV10 without spin, by our plane-wave PAW DFT code. That relaxed the cell's atoms again at its volume, to 0.003 eV/Å, and found its force constants by perturbation theory, at 500 eV and Γ. They were interpolated to 4×4×4 wavevectors, with the long-ranged forces of the Born charges. A mode's diffusivity sums its couplings to the others by the heat flux, and we gave that sum's delta function a Gaussian's standard deviation of 1.5 meV, which is four spacings of the lower half of the modes. The modes have Bose–Einstein statistics, and the structure is frozen at every temperature. Anharmonicity, the long free paths of sound waves, any electrons' heat and a film's interfaces are left out.", "known_error": "It usually reads low, and it failed its check on films. For about 55 bulk oxide glasses at room temperature, it gave a median 0.8 of the measured value, and 0.65 to 1.1 for eight in ten. About a quarter of those were measured as diffusivities, which we multiplied by our own heat capacities. For 19 oxide and nitride films the median was 0.8 too, but that range was 0.5 to 1.6, and it predicted the changes between one laboratory's films no better than assuming none. In–Zn and In–Ga–Zn oxides read 0.45 to 0.75, and no oxide of Hf or Zr could be checked. Other temperatures are nearly unchecked, and the cold values can be much lower still, as Si₃N₄'s was at 100 K.", "at_300_k_w_per_m_k": 0.89, "along_x_y_and_z_at_300_k_w_per_m_k": [0.859, 1.01, 0.802], "by_temperature_w_per_m_k": {"100 K": 0.357, "150 K": 0.553, "200 K": 0.7, "250 K": 0.808, "300 K": 0.89, "400 K": 1.0, "500 K": 1.07, "600 K": 1.11}}, "dielectric_response": {"method": "Perturbation theory in r²SCAN+rVV10 by our DFT code, on a shifted 2×2×2 mesh, with the ions' part from the harmonic modes at Γ. One soft mode can dominate that part in a cell.", "known_error": "These weren't themselves checked against measurements. In 356 oxide cells both constants were a median 2% above those of a method in VASP, whose static constant erred by about 25% against measured oxides. That one was 1.6 to 1.8 times too high for five of nine films with much La or Zr, and only 0.4 to 0.6 of the four highest measured constants, those of Nb₂O₅, SrTa₂O₆, LaLuO₃ and a bismuth borate.", "electronic_dielectric_constant": 3.18, "static_dielectric_constant": 7.7, "mean_born_charges_e": {"Ba": 2.65, "N": -2.25, "O": -1.94, "Si": 3.14}}, "run_times": ["r²SCAN+rVV10 relaxation, perturbation theory with a field and Allen–Feldman sums in our DFT code (103 atoms): 411 s on 16 vCPUs (AMD EPYC)."]}